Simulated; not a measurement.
{"formula": "Ti3CoPt", "space_group": "P2_1/m", "property": "Bader charges", "method": {"name": "r²SCAN, with Bader's analysis of the density", "program": "our DFT code", "known_error": "In our tests on over 100 crystals, our DFT code's and VASP's mean charges of an element differed by 0.01 e in the median, and by about 0.3 e at most, in perchlorates, where our DFT code's match a calculation with all the electrons."}, "notes": ["Sites are numbered by element in the order of the structure's list, and are given only where an element's atoms differ by 0.05 e or more.", "A Bader charge is not an oxidation state: in a salt it's usually smaller, and in an alloy it also counts how the atoms share the space.", "Our own script averages the atoms' charges, and gives any maximum of the density on a bond between two like atoms of a non-metal or metalloid to those atoms.", "Electrons between the atoms, as in an electride, count as an atom's unless the density has a maximum there.", "The values leave out spin–orbit coupling.", "The remaining notes are on the crystal's structure and ground state.", "r²SCAN puts the magnetic metals Cr, Fe and Co too low in energy beside many of their compounds, so one that has been made can seem unstable, most of all where that element is among its competing phases.", "r²SCAN can give a metal moments that are too large, or that the real one lacks, and can choose the wrong order."], "caution": "The crystal's structure or ground state is in some doubt; see the notes after the results.", "values": {"mean_charges_e": {"Ti": 1.22, "Co": -1.21, "Pt": -2.44}, "charges_of_unlike_sites_e": {"Ti1": 1.22, "Ti2": 1.12, "Ti3": 1.31}, "mean_basin_volumes_Å3": {"Ti": 10.9, "Co": 16.4, "Pt": 26.0}}, "structure": {"cell": {"a": 5.176, "b": 4.339, "c": 7.146, "beta": 110.51}, "sites": [["Ti", "2e", 0.0233, 0.25, 0.2348], ["Ti", "2e", 0.325, 0.25, 0.9623], ["Ti", "2e", 0.6198, 0.25, 0.4115], ["Co", "2e", 0.1296, 0.25, 0.6007], ["Pt", "2e", 0.7083, 0.25, 0.7967]], "relaxed_in": "r²SCAN", "starting_structure": "a calculated one from the Alexandria database"}, "ground_state": {"method": "r²SCAN", "program": "our DFT code", "energy_above_hull_meV_per_atom": 122, "magnetic_order": "antiferromagnetic", "kind_of_order_is_decided_in_this_method": false}, "notes_on_the_results": {"notes": ["The remaining notes are on the crystal's structure and ground state.", "The magnetic order is undecided, since the lowest states are too close to rank with confidence."]}, "run_times": {"this_property": ["Our DFT code, r²SCAN single point with Bader charges (20 atoms, 288 k-points, spin-polarised): 77 s on 16 vCPUs (AMD EPYC)."]}}